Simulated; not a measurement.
{"formula": "SrSn3Se4", "space_group": "Cmmm", "property": "orbital make-up of the electronic states", "method": {"name": "r²SCAN+rVV10, with Löwdin's projections of the states", "program": "our DFT code", "known_error": "In our tests on 61 crystals, our DFT code and VASP agreed within 0.05 eV on a centre and 1 point on a share nine times in ten, but another choice of orbitals often changes a share by 10 to 60% of itself, and typically moves a centre by 0.1 eV, or by 0.3 for an early metal's d and 0.7 for a metal's p."}, "notes": ["Our DFT code projects the states on free atoms' orbitals, made orthogonal by Löwdin's method, and our own script averages over energy, so counts and shares are approximate.", "A shell's centre is the mean energy of the middle 80% of its filled states, over all its element's atoms, and its marks are the means around their 10% and 90% points. Its count includes its share of the bonds, so a formally empty shell has one too.", "Energies are from the Fermi level, and states are counted down to −17 eV. A shell may have gaps between its marks, so its centre is a mean and needn't be a level. Weight in a distant band can pull a mark far out, and the centre too.", "Densities of states are of both spins, and are converged to about 5%, except beside narrow peaks and in dips. Those at the Fermi level are averaged over about 0.1 eV, so beside a steep edge they take in its tail.", "The rest of the states lies in shells that aren't named, such as most elements' outer s, or in no orbital, as between the atoms. Most metals' empty p shells aren't projected on, so their neighbours' counts and shares take in part of that weight.", "The empty d shell of Sr is projected on for the shares, and not for the counts.", "The d shell of Sr is wide enough to take in part of the neighbours' states, so its weight at the Fermi level can be too high.", "These states are calculated without spin–orbit coupling, which would split Se 4p and Sn 5p.", "The remaining notes are on the crystal's structure and ground state.", "The ground state's two gaps alone don't show whether spin–orbit coupling has inverted the bands."], "caution": "The crystal's structure or ground state is in some doubt; see the notes after the results.", "structure": {"cell": {"a": 8.596, "b": 12.148, "c": 4.289}, "sites": [["Sr", "2a", 0, 0, 0], ["Sn", "2b", 0.5, 0, 0], ["Sn", "4f", 0.25, 0.25, 0.5], ["Se", "4h", 0.2542, 0, 0.5], ["Se", "4i", 0, 0.2523, 0]], "relaxed_in": "r²SCAN+rVV10", "starting_structure": "a calculated one from the Alexandria database"}, "values": {"filled_shells": {"Sn 5s": {"electrons_per_atom": 1.9, "centre_eV": -6.41, "lower_mark_eV": -9.0, "upper_mark_eV": -1.3}, "Sn 5p": {"electrons_per_atom": 1.7, "centre_eV": null, "lower_mark_eV": null, "upper_mark_eV": -2.2}, "Se 4p": {"electrons_per_atom": 4.7, "centre_eV": -3.35, "lower_mark_eV": -6.1, "upper_mark_eV": -1.6}}, "states_at_the_fermi_level_per_eV_per_atom": 0.002, "mean_states_per_eV_per_atom_in_ranges_from_the_fermi_level": {"−1.5 to 0 eV": 0.27, "−0.3 to 0 eV": 0.001, "0 to 0.3 eV": 0.013, "0 to 1.5 eV": 0.27}, "shares_at_the_fermi_level_percent": {"Sn 5p": 58, "Se 4p": 15, "Sn 5s": 10, "Sr 4d": 2, "the rest": 15}, "states_at_the_fermi_level_per_eV_per_atom_of_its_element": {"Sr 4d": 0.0, "Sn 5s": 0.001, "Sn 5p": 0.003, "Se 4p": 0.001}}, "ground_state": {"method": "r²SCAN+rVV10", "program": "our DFT code", "energy_above_hull_meV_per_atom": 63, "magnetic_order": "none"}, "notes_on_the_results": {"notes": ["Part of Sn 5p lies far down, among the s bands, which pull its lower mark down to −12.6 eV, and can pull its centre too, which comes out at −4.74 eV, so neither is given as a value.", "Within 1.5 eV of the Fermi level the density of states, per eV and atom and averaged over about 0.1 eV, is highest (0.75) at −1.35 eV. It stays above half of that from −1.68 to −0.93 eV, which reaches beyond those 1.5 eV. Unaveraged, it is under 0.002, as in a gap or a very light band, from about −0.23 to +0.13 eV.", "The remaining notes are on the crystal's structure and ground state.", "Another structure of this formula, one from OQMD in space group Pm, lies 32 meV per atom below the crystal.", "The ground state's bands, in r²SCAN+rVV10, touch or overlap only slightly, and that functional can close a real gap."]}, "run_times": {"this_property": ["Our DFT code, r²SCAN+rVV10 single point with density of states, 2 runs (8 atoms, 200 k-points, 1,500-point k-mesh for the density of states): 24 s each on 16 vCPUs (AMD EPYC).", "Of these, the runs added for the analysis of the shells (methods run: r²SCAN+rVV10) used 6.4 vCPU-minutes.", "Of these, the runs added for the analysis of the Fermi level (methods run: r²SCAN+rVV10) used 6.4 vCPU-minutes.", "A calculation may also rest on runs that weren't added for it."]}}